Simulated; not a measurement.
{"formula": "NH4B6PO10(OH)4·H2O", "space_group": "P-1", "property": "band gap under pressure", "method": {"name": "r²SCAN+rVV10, from cells of slightly less and more volume with the shape and atoms relaxed, at 0 K", "program": "dft", "known_error": "In our tests of r²SCAN on nine mostly stiff crystals without moments, the gap's dE/d ln V was on average 1.0 eV from the measured one and its dE/dP 7 meV per GPa, though a soft crystal's error per GPa can be many times that."}, "notes": ["Its molecules, chains or layers are only weakly bound to one another, so the modulus, and any slope per GPa, is rough.", "The remaining notes are on the crystal's structure and ground state.", "The gap in r²SCAN+rVV10 is typically 20 to 30% too narrow, by our tests."], "structure": {"cell": {"a": 7.876, "b": 9.092, "c": 9.866, "alpha": 69.51, "beta": 71.36, "gamma": 68.33}, "sites": [["N", "2i", 0.1387, 0.1287, 0.3523], ["H", "2i", 0.0269, 0.105, 0.3379], ["H", "2i", 0.0898, 0.1873, 0.4351], ["H", "2i", 0.1405, 1.0163, 0.7222], ["H", "2i", 0.1442, 0.5819, 0.4884], ["H", "2i", 0.1341, 0.5858, 0.8551], ["H", "2i", 0.1966, 0.2009, 0.2557], ["H", "2i", 0.2391, 0.0209, 0.3831], ["H", "2i", 0.2865, 0.8732, 0.6588], ["H", "2i", 0.333, 0.3331, 0.0013], ["H", "2i", 0.3947, 0.36, 0.3448], ["B", "2i", 0.0483, 0.7816, 0.0385], ["B", "2i", 0.0883, 0.6615, 0.2924], ["B", "2i", 0.2222, 0.4963, 0.1186], ["B", "2i", 0.2732, 0.4326, 0.7293], ["B", "2i", 0.4446, 0.2831, 0.5445], ["B", "2i", 0.4999, 0.1599, 0.7969], ["P", "2i", 0.2632, 0.9767, 0.0082], ["O", "2i", -0.0122, 0.7804, 0.1944], ["O", "2i", 0.0606, 0.6745, 0.4312], ["O", "2i", 0.1092, 0.1335, 0.0373], ["O", "2i", 0.1309, 0.6184, 0.0166], ["O", "2i", 0.143, 0.5704, 0.759], ["O", "2i", 0.1683, 0.9578, 0.6488], ["O", "2i", 0.1911, 0.8724, 0.9602], ["O", "2i", 0.2165, 0.5221, 0.2511], ["O", "2i", 0.3053, 0.417, 0.5873], ["O", "2i", 0.3217, 0.3449, 0.0996], ["O", "2i", 0.3252, 0.878, 0.155], ["O", "2i", 0.3714, 0.3125, 0.8287], ["O", "2i", 0.4241, 0.0177, 0.8813], ["O", "2i", 0.4798, 0.2722, 0.4037], ["O", "2i", 0.4533, 0.8332, 0.3584]], "relaxed_in": "r²SCAN+rVV10", "starting_structure": "a measured one from the Crystallography Open Database"}, "values": {"gap_slope_with_pressure_meV_per_GPa": 140, "gap_slope_with_log_volume_eV": -2.76, "least_direct_gap_slope_with_log_volume_eV": -2.76, "hydrostatic_bulk_modulus_GPa": 19.8}, "ground_state": {"method": "r²SCAN+rVV10", "program": "dft", "energy_above_hull_meV_per_atom": 1, "band_gap_eV": 6.48, "magnetic_order": "none"}, "notes_on_the_results": {"notes": ["With 2% less and more volume (steps of 0.02 in ln V), and the shape and atoms relaxed, the pressure changes by +0.42 and −0.37 GPa, which is a bulk modulus of 19.8 GPa. Each 1% of volume changes a by 0.27%, b by 0.43% and c by 0.21%, and the angles too.", "The r²SCAN+rVV10 gap changes by +61 meV when squeezed and by −50 meV when stretched, so dE/d ln V is −2.76 eV and dE/dP is 139.8 meV per GPa.", "The gap stays direct, so the least direct gap has nearly the same slope.", "The remaining notes are on the crystal's structure and ground state.", "Its volume ends 6% smaller than in the measured structure from which it began. The calculation leaves out thermal and zero-point expansion."]}, "run_times": {"this_property": ["r²SCAN+rVV10 relaxation in a fixed cell, 11 runs (66 atoms, 80 k-points): from 37 s (1 step) to 2.3 min (8 steps) on 16 vCPUs, summing to 16 min.", "r²SCAN+rVV10 single point with band energies, 3 runs (66 atoms, 3×3×3 k-mesh, bands at 64 k-points): 30 to 33 s each on 16 vCPUs (AMD EPYC), summing to 96 s.", "Together these used 4.8 vCPU-hours."]}}